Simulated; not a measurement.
{"formula": "Mg10Zn3In3", "space_group": "P-62m", "property": "optical response and colour of a metal", "method": {"name": "r²SCAN", "program": "dft", "known_error": "In our tests on 21 metals, its reflectance near 633 nm missed the measured one by 4 percentage points in the median, but by 19 to 28 in copper, TiN and AuAl₂, and in an earlier test by 38 in VN."}, "notes": ["The spectrum is that of independent particles, without local fields or spin–orbit coupling. The free electrons' damping isn't calculated, but taken as 0.1 eV. The transitions between bands are smeared by 0.1 eV, and their lifetimes, which would smooth peaks and dips, are left out.", "A reflectance is a flat surface's at normal incidence, and the colour is that of its mirror reflection in daylight. They and ε are means over polarisations. The film is free-standing and has that mean ε, and the sunlight is AM1.5G. The sphere is far smaller than the wavelength, and a value for a range is a mean over photon energy.", "The lowest plasmon is taken as the first energy at which ε₁ rises through zero with an ε₂ under 2, or under 5 if that zero is sharp. The strongest peak of energy loss can lie far higher. Over 8 eV ε₁ often grazes zero, so the plasmon can be many eV wide, and another zero could have counted. Its energy hasn't been tested against measurement."], "values": {"unscreened_plasma_energy_of_free_electrons_eV": 4.86, "least_unscreened_plasma_energy_over_polarisations_eV": 4.79, "polarisation_of_plasmon_and_onset": "none, as they are those of the mean ε", "lowest_plasmon_eV": 11.5, "interband_onset_eV": null, "reflectance_percent": {"450 nm": 84, "550 nm": 85, "633 nm": 84, "650 nm": 84}, "permittivity_at_633_nm": {"ε1": -32, "ε2": 20}, "interband_ε2": {"0.5 eV": 191, "0.75 eV": 115, "1 eV": 71, "1.25 eV": 51, "1.5 eV": 37, "2 eV": 18, "3 eV": 5.4, "5 eV": 1.3}, "plasmonic_quality_−ε1/ε2_at_633_nm": 1.6, "colour_CIELAB": {"L*": 94, "a*": 0, "b*": 0, "C*": 1}, "sunlight_absorbed_by_an_opaque_piece_percent": 16, "daylight_through_a_10_nm_film_percent": 17, "width_of_hyperbolic_range_eV": 0.0, "absorption_of_a_small_sphere_in_water_um2_per_um3": {"400 to 700 nm": 6.7, "700 to 1350 nm": 1.7}, "mean_interband_ε2_from_800_to_2500_nm": 84}, "structure": {"cell": {"a": 8.295, "c": 5.726}, "sites": [["Mg", "3f", 0.2418, 0, 0], ["Mg", "3g", 0.7563, 0, 0.5], ["Mg", "4h", "1/3", "2/3", 0.243], ["Zn", "3f", 0.6003, 0, 0], ["In", "3g", 0.3973, 0, 0.5]], "relaxed_in": "r²SCAN", "starting_structure": "a guess, made by putting other elements into a known structure and scaling its cell"}, "ground_state": {"method": "r²SCAN", "program": "dft", "energy_above_hull_meV_per_atom": 72, "magnetic_order": "none"}, "notes_on_the_results": {"notes": ["The free electrons' plasma energy is 4.86 eV (4.9 across c and 4.8 along c). With the transitions between bands, the lowest plasmon lies at 11.50 eV, where the mean ε₁ rises through zero and ε₂, with the free electrons' part, is 0.17.", "The mean ε₂ of the transitions between bands is already over 1 at 0.3 eV, the lowest energy that is looked at, so no onset is given. A clear window, in which it stays under 1 just above the plasmon, is looked for only where the plasmon lies under 5 eV.", "The absorption of a small sphere of it in water has no strong, clear peak between 0.5 and 5 eV, but rises to 188 μm² per μm³ by 5 eV. The sphere's plasmon needs ε₁ near −3.5 and a small ε₂."]}, "run_times": {"this_property": ["r²SCAN single point with independent-particle optics (16 atoms, 216 k-points, 186 bands, k·p interpolation between the k-points): 2.7 min on 4 vCPUs (AMD EPYC)."]}}